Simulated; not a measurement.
{"property": "core-level binding energies and their shifts (XPS)", "surface": "Mo(110), with half a layer of O in threefold hollows (2×1)", "species": "iPrOH (isopropanol), adsorbed whole. Its O is bonded to 2 Mo of the surface.", "structure_from": "r²SCAN+rVV10 in our DFT code relaxed it, after a search with a learned potential. It's the lowest structure found in which the adsorbate stays whole, and its reactions, which may lead lower, weren't searched for. In that functional it lies at -1.21 eV from the clean slab and the free adsorbate.", "series": ["Core levels after adsorption of water and the alcohols, ROH, on Mo(110), with half a layer of O in threefold hollows (2×1), changing the group R", "Core levels after adsorption of iPrOH on metals with adsorbed O, changing the metal, with its usual cover of O", "Core levels after adsorption of iPrOH on the metals, nitrides and oxides that meet in selective deposition, changing the surface"], "slab": "The slab was cut from the bulk crystal, with 4 atomic layers. The lowest 2 are held at the bulk's places. Here its cell has 64 Mo, 9 O, 3 C and 8 H in all, on 1.12 nm², which makes 0.89 of the added species per nm². The pattern of O is borrowed from W(110).", "definition": "A binding energy is the energy that takes one electron out of that atom's core shell, with the other electrons relaxed and the nuclei held, as in the main line of an X-ray photoelectron spectrum (XPS). It counts from the Fermi level. For a shift from a gas, the clean face's work function is added. A shift is this line less the other, so that a positive one is a higher binding energy. Its initial-state part is the change in the depth of the shell's Kohn–Sham level without a hole, and its final-state part is the rest, which is negative where the hole is better screened. Satellites, multiplets and vibrations are left out.", "method": "Plane-wave PAW DFT in VASP 6.6.1, in r²SCAN, RPBE and PBEsol, all on that one structure, with a cutoff of 450 eV, real-space projectors, Gaussian smearing of 0.15 eV, a Γ-centred 3×3 mesh, and the Coulomb kernel cut off across the vacuum. The PAW files are Mo_sv, O, C and H. Each energy is the difference of two self-consistent total energies, with and without the hole (ΔSCF). The hole is spherical and has no spin, and the rest of the core is frozen. The runs have no spin. The electron goes to the Fermi level. Our own classical correction, for a charge and its mirror image with the calculated dipole, takes out the repulsion of the hole's periodic images. Charges are Bader's, from critic2, and count the hole's own. They're only a rough guide to a shift, since a hole makes its atom's basin swell, and the border between two atoms of one element moves easily. So a species' gain of Bader electrons overstates what the hole draws from the slab, most of all where its atom is bonded to the surface. A bond here is a distance within about 0.4 Å of the sum of two covalent radii.", "scale": "The calculation gives only differences, so each functional is made to match one measured line of each element, which no shift depends on: O 1s at 539.9 eV in H2O gas (as given by Ozaki et al., 2016); C 1s at 290.84 eV in CH4 gas (as given by Wang and Chong, 2025); Mo 3d5/2 at 227.9 eV from the Fermi level in molybdenum (as given by the X-Ray Data Booklet).", "known_errors": "Our lab check was on faces of metals, clean and with atoms or small molecules. r²SCAN missed 19 measured shifts of the substrate's own top atoms by 0.07 eV on average, or 20% of their mean size (RPBE by 0.06 eV and PBEsol by 0.06 eV), and by 0.1 at most, and had the right sign in 15 of the 15 of 0.2 eV or more. It missed 34 binding energies by 0.20 eV on average, or 0.05% (RPBE by 0.26 eV and PBEsol by 0.27 eV), and by 0.7 at most. In a change of those from one species or surface to another it missed by 0.29 eV, or 23% of the changes' mean size. That met our own marks. On the molecules by which we chose the PAW files, r²SCAN's shifts differed on average from those of all-electron PySCF, whose whole core relaxes, by 0.03 eV for O (2%; 8 molecules; 0.05 eV in the final-state part alone), 0.05 eV for C (1%; 10 molecules; 0.03 eV in the final-state part alone) and 0.17 eV for Mo (3%; 4 molecules; 0.04 eV in the final-state part alone). In tests on Al, Cu or Ru, a line moved by 0.02 eV on average and 0.07 at most with the holes twice as far apart, at the same coverage (6 holes, in PBEsol); by 0.01 eV on average and 0.02 at most with a finer k-mesh (6 holes, in PBEsol); by 0.04 eV on average and 0.14 at most with a cutoff of 600 eV and exact projectors (6 holes, in r²SCAN). At the top of a tall species the holes' distance moved one by 0.11 eV. No thicker slab of a metal was tested. No shift of a surface species from a free molecule was checked against measurements, and such a one also has the error of the face's vacuum level. The lines are for this coverage, and include the field of the species in the other cells. In three PBEsol tests outside metals, a quarter of the coverage moved a line by 0.14 to 0.37 eV, or 14 to 27% of the species' change to the vacuum level. A line also depends on its structure: bonds 0.02 Å shorter moved one molecule's Hf 4f by 0.22 eV.", "substrate": {"about": "Its own lines are of a hole in a supercell of 64 atoms of the bulk crystal, at the slab's calculated lattice. The scales' crystals have lattices of their own, so even a pure metal's line can differ a little from the one that sets its scale.", "binding_energy_eV": {"Mo 3d5/2": {"r²SCAN": 227.9, "RPBE": 227.9, "PBEsol": 227.9}}, "clean_face's_work_function_eV": {"r²SCAN": 5.09, "RPBE": 4.9, "PBEsol": 5.16}, "work_function_with_the_species_in_r²SCAN_eV": 4.04}, "lines": [{"line": "O 1s", "atom": "O1", "which_is": "O in iPrOH, bonded to H and C, and to 2 Mo of the surface", "atoms_like_it_with_itself": 1, "bond_lengths_ang": {"H": [0.97], "C": [1.49], "surface Mo": [2.35, 2.42]}, "height_over_the_clean_face's_outermost_heavy_atom_ang": 0.9, "binding_energy_eV": {"r²SCAN": 533.61, "RPBE": 533.58, "PBEsol": 533.62}, "shifts": [{"from": "free iPrOH's O bonded to H and C", "eV": {"r²SCAN": 0.21, "RPBE": 0.02, "PBEsol": 0.21}, "initial-state_part_in_r²SCAN_eV": 3.32, "final-state_part_in_r²SCAN_eV": -3.11}], "in_r²SCAN": {"bader_charge_without_and_with_the_hole_e": [-1.23, -0.85], "species'_gain_of_bader_electrons_with_the_hole": 0.35, "correction_for_the_hole's_images_already_included_eV": -0.05}}, {"line": "C 1s", "atom": "C2", "which_is": "C in iPrOH, bonded to H, O and 2 C", "atoms_like_it_with_itself": 1, "bond_lengths_ang": {"H": [1.09], "O": [1.49], "C": [1.51, 1.51]}, "height_over_the_clean_face's_outermost_heavy_atom_ang": 2.1, "binding_energy_eV": {"r²SCAN": 286.84, "RPBE": 286.77, "PBEsol": 286.76}, "shifts": [{"from": "free iPrOH's C bonded to H, O and 2 C", "eV": {"r²SCAN": -0.31, "RPBE": -0.49, "PBEsol": -0.39}, "initial-state_part_in_r²SCAN_eV": 1.87, "final-state_part_in_r²SCAN_eV": -2.18}], "in_r²SCAN": {"bader_charge_without_and_with_the_hole_e": [0.4, -0.67], "species'_gain_of_bader_electrons_with_the_hole": 0.39, "correction_for_the_hole's_images_already_included_eV": -0.11}}, {"line": "C 1s", "atom": "C3", "which_is": "C in iPrOH, bonded to 3 H and C", "atoms_like_it_with_itself": 2, "bond_lengths_ang": {"H": [1.09, 1.09, 1.09], "C": [1.51]}, "height_over_the_clean_face's_outermost_heavy_atom_ang": 2.8, "doubt": "With a hole in every cell the work function is under 2 eV, so the species probably draws too many electrons. In one such test, putting the holes twice as far apart cut those by 30%, and the line by 0.11 eV.", "binding_energy_eV": {"r²SCAN": 285.38, "RPBE": 285.48, "PBEsol": 285.32}, "shifts": [{"from": "free iPrOH's C bonded to 3 H and C (the mean of 2 such atoms, at 290.64 eV in r²SCAN, which lie from 290.56 to 290.73)", "eV": {"r²SCAN": -0.17, "RPBE": -0.23, "PBEsol": -0.2}, "initial-state_part_in_r²SCAN_eV": 1.42, "final-state_part_in_r²SCAN_eV": -1.59}], "in_r²SCAN": {"bader_charge_without_and_with_the_hole_e": [-0.04, -1.13], "species'_gain_of_bader_electrons_with_the_hole": 0.24, "correction_for_the_hole's_images_already_included_eV": -0.25}}, {"line": "Mo 3d5/2", "atom": "Mo4", "which_is": "surface Mo bonded to 2 O and 10 Mo, and to O of the species", "atoms_like_it_with_itself": 1, "bond_lengths_ang": {"O": [2.04, 2.09], "Mo": "2.59 to 3.17", "species O": [2.42]}, "height_over_the_clean_face's_outermost_heavy_atom_ang": -1.1, "binding_energy_eV": {"r²SCAN": 228.37, "RPBE": 228.32, "PBEsol": 228.32}, "shifts": [{"from": "the substrate's own line", "eV": {"r²SCAN": 0.47, "RPBE": 0.42, "PBEsol": 0.43}, "initial-state_part_in_r²SCAN_eV": 0.55, "final-state_part_in_r²SCAN_eV": -0.08}], "in_r²SCAN": {"bader_charge_without_and_with_the_hole_e": [0.71, 0.25], "correction_for_the_hole's_images_already_included_eV": 0.0}}, {"line": "Mo 3d5/2", "atom": "Mo5", "which_is": "surface Mo bonded to O and 10 Mo, and to O of the species", "atoms_like_it_with_itself": 1, "bond_lengths_ang": {"O": [2.06], "Mo": "2.59 to 3.18", "species O": [2.35]}, "height_over_the_clean_face's_outermost_heavy_atom_ang": -1.1, "binding_energy_eV": {"r²SCAN": 228.19, "RPBE": 228.14, "PBEsol": 228.15}, "shifts": [{"from": "the substrate's own line", "eV": {"r²SCAN": 0.3, "RPBE": 0.24, "PBEsol": 0.25}, "initial-state_part_in_r²SCAN_eV": 0.43, "final-state_part_in_r²SCAN_eV": -0.13}], "in_r²SCAN": {"bader_charge_without_and_with_the_hole_e": [0.52, 0.08], "correction_for_the_hole's_images_already_included_eV": 0.0}}], "agreement_of_the_functionals": {"shifts_whose_sign_they_agree_on": 4, "shifts_whose_sign_they_disagree_on": 0, "other_shifts_within_0.1_eV_of_zero_in_one_or_more": 1, "their_mean_span": "0.11 eV, or 37% of the shifts' mean size"}, "clean_face's_top_atoms'_binding_energies_in_r²SCAN_eV": ["O bonded to 3 Mo, 0.0 Å deep: 530.12", "Mo bonded to 2 O and 10 Mo, 1.1 Å deep: 228.29", "Mo bonded to O and 10 Mo, 1.2 Å deep: 228.05", "Mo bonded to 14 Mo, 3.4 Å deep: 228.01"], "structure": {"about": "In Å, with z along the outward normal. The atoms with lines are numbered, and the rest of the species and the slab's nearest atoms follow.", "cell_ang": [[10.891, 0.0, 0.0], [-3.63, 10.268, 0.0], [0.0, 0.0, 22.0]], "atoms": ["O1 0.00 0.00 0.00", "C2 0.27 0.91 1.15", "C3 -1.04 1.20 1.86", "Mo4 -1.39 -0.01 -1.99", "Mo5 1.20 0.00 -2.02", "C 1.31 0.25 2.02", "H 0.93 -0.67 2.47", "H 2.21 0.02 1.44", "H 1.59 0.93 2.83", "H 0.67 1.80 0.67", "H -1.76 1.65 1.18", "H -1.47 0.28 2.26", "H -0.85 1.88 2.69", "H -0.29 -0.86 0.34", "O -2.85 0.90 -0.89", "O 2.65 0.90 -0.87", "O -1.91 -1.71 -0.88", "O 1.72 3.45 -0.90", "Mo 2.10 -2.50 -2.09", "Mo -2.31 2.52 -2.03", "Mo 0.38 -1.29 -4.28", "Mo 2.21 1.27 -4.23", "Mo -2.34 -1.30 -4.24", "Mo -0.52 1.26 -4.27", "Mo -0.51 -2.64 -2.05", "Mo 0.29 2.67 -2.13", "Mo 4.05 -0.05 -2.02", "Mo -4.25 0.06 -2.09", "O 3.53 -1.68 -0.89", "Mo -3.34 -2.50 -2.09", "Mo -3.23 1.26 -4.23", "Mo 3.14 2.51 -2.03", "Mo 3.10 -1.29 -4.22", "O -3.74 3.46 -0.90"]}, "run_times": ["the ground state of a slab in VASP, in PBEsol and then RPBE and then r²SCAN (84 atoms): 3,412 s on 16 vCPUs (AMD EPYC).", "a core hole of a slab in VASP, in PBEsol and then RPBE and then r²SCAN, 5 runs (84 atoms): 2,328 to 5,665 s each on 16 vCPUs (AMD EPYC)."]}